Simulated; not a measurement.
{"formula": "Zr5CdPb3", "space_group": "P6_3/mcm", "property": "plasma frequency and Fermi velocity", "method": {"name": "r²SCAN", "program": "The DFT code and BoltzTraP2 26.3.1", "known_error": "In our tests on 28 metals, its plasma frequencies missed the measured ones by 13% in the median and were mostly too high, most of all in the magnets Fe and FeSn, at 1.7 and 2.6 times the measured."}, "notes": ["BoltzTraP2 interpolated the bands from 324 irreducible k-points. The sums over the Fermi surface are at 300 K, without spin–orbit coupling. The plasma frequency is Drude's, unscreened. All electrons are taken to have one mean free path λ, which isn't calculated. Correlations that make electrons heavier are left out."], "values": {"plasma_frequency_eV": 2.61, "rms_fermi_velocity_1e5_m_per_s": 3.06, "resistivity_times_mean_free_path_1e-16_ohm_m2": 23.5, "lowest_plasma_frequency_eV": 1.72, "highest_plasma_frequency_eV": 3.81, "resistivity_times_mean_free_path_along_best_axis_1e-16_ohm_m2": 11.8, "resistivity_times_mean_free_path_along_worst_axis_1e-16_ohm_m2": 46.5}, "structure": {"cell": {"a": 8.876, "c": 5.995}, "sites": [["Zr", "4d", "1/3", "2/3", 0], ["Zr", "6g", 0.2808, 0, 0.25], ["Cd", "2b", 0, 0, 0], ["Pb", "6g", 0.6208, 0, 0.25]], "relaxed_in": "r²SCAN", "starting_structure": "a calculated one from the Materials Project"}, "ground_state": {"method": "r²SCAN", "program": "dft", "energy_above_hull_meV_per_atom": 0, "magnetic_order": "none"}, "notes_on_the_results": {"notes": ["The plasma frequency is 1.72 eV in the ab plane and 3.81 along c, with a root mean square of 2.61. On their own k-mesh, these sums have 0.64 states per eV and atom at the Fermi level.", "The resistivity times λ is 46.5 × 10⁻¹⁶ Ω m² in the ab plane and 11.8 along c, with a harmonic mean of 23.5."]}, "run_times": {"this_property": ["r²SCAN single point with band energies, 7 runs (18 atoms, 175 k-points): from 11 s (bands at 30 k-points) to 51 s (bands at 320 k-points) on 16 vCPUs (AMD EPYC), summing to 3.7 min.", "BoltzTraP2, band interpolation and Boltzmann transport, 4 runs (18 atoms): from 3 s (12 bands, 30 irreducible k-points) to 4 s (12 bands, 324 irreducible k-points) on 4 vCPUs (Intel Xeon), summing to 14 s.", "Together these used 60 vCPU-minutes."]}}